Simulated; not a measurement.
{"material": "amorphous SiO₂/largely crystalline HfO₂ with an oxide layer of 75% W and 25% Rb", "family": "dipole layers between amorphous silica and largely crystalline hafnia", "design": {"dopant": "W", "codopant": "Rb", "share": 25}, "added_cations_1e14_per_cm2": {"Rb": 1.81, "W": 5.44}, "method": "Learned potentials made this structure. NEP89 quenched the two films, and PET-MAD relaxed them, and then, with every mass set to 25 u, melted the middle of the stack at 5000 K, held it at 3200 K for 4.5 ps, cooled it to 1400 K in 9 ps and then to 100 K, and relaxed it. r²SCAN at 500 eV (PAW, Γ point, dipole correction) then relaxed it for up to 12 steps, towards 0.12 eV/Å. Atoms tagged 0 stayed where the potentials put them, and those tagged 2 moved as one body. The undoped stacks' and crystalline oxides' values were calculated beforehand in the DFT code, with the same PAW files. A threshold shift is the vacuum step of a blank, which is the same stack with a layer of HfO₂, less this stack's.", "check_against_measurements": "This method missed its check: for six elements, differences between mean shifts were 0.32 V off, where 0.25 was allowed and predicting no change gives 0.44. That supports a large change's direction, and not its size. The other quantities are unchecked. No measured shift was compared for Rb. No measured shift was compared for W.", "limits": "There is no silicon channel, gate metal or fixed charge, and the layer was put at the interface by hand. The potentials have no explicit long-range electrostatics. PET-MAD's energies favour large dipoles more than r²SCAN's do, so it probably exaggerates differences between layers. The slab's free faces can set its gap. The melt's height is fixed by an assumed volume for each oxide, which the added thickness mostly repeats.", "note": "This is one small glass. Its step scatters from glass to glass by 0.6 to 1.2 V, depending on the layer, so only the mean of many is a prediction. A state's shares are as the DFT code divides it among the atoms, and another division would give other shares.", "zero_of_the_shifts": "The blank only adds HfO₂ to HfO₂, which should shift nothing, yet its vacuum step lies 0.26 ± 0.05 V from that of the stack with no layer, for an unknown cause. So the zero of these shifts is unsure by about that much, and those from the blank were mostly more negative than the measured ones.", "threshold_shift_of_all_cells_V": {"mean": -0.943, "standard_error": 0.091, "cells": 125, "mean_from_the_stack_with_no_layer": -0.665}, "r2SCAN": {"vacuum_step_hafnia_less_silica_eV": -1.256, "slab_gap_eV": 3.109, "highest_filled_state_shares": {"Si": 0.04, "O": 0.96, "Hf": 0.0, "W": 0.01, "Rb": 0.0}, "lowest_empty_state_shares": {"Si": 0.02, "O": 0.39, "Hf": 0.02, "W": 0.58, "Rb": 0.0}, "threshold_shift_V": -0.656, "largest_force_left_eV_per_angstrom": 1.149, "dopants": {"Rb": {"effective_coordination_number": 5.18, "oxygen_bond_angstrom": 3.037, "share_of_its_oxygens_on_Si": 0.55, "share_of_its_oxygens_on_Hf": 0.09}, "W": {"effective_coordination_number": 4.27, "oxygen_bond_angstrom": 1.832, "share_of_its_oxygens_on_Si": 0.25, "share_of_its_oxygens_on_Hf": 0.54}}, "Si_O_Si_bridges": 44, "oxygens_on_one_Si": 8, "O_O_bonds": 0}, "structure_from_the_learned_potentials": {"cell_angstrom": [10.5, 10.5, 31.0], "elements": "Si Si O O O O Si Si O Si Si Si O O Si O O O O O Si Si Si O Si Si O O Si Si O Si O O O O O Si Si O O O O O O O O O O O Si O Si O O O Si O O O Si O O O O O O O O Si Si O O O O O O O O Hf Hf O Hf Hf O O Hf O O Hf Hf O O O Hf O O O O O O O Hf O O Hf Hf Hf Hf O O Hf Hf O O O Hf Hf O O O O O O Hf O O Hf Hf O O O O Hf O O Hf O O O Hf O Hf O O O O O O O W O O W Rb O O W W O W O O O Rb O O W O O O", "tags": "010100010111011111010101011000001110111100011011101101011010000110011010122222112222222112211212121211111112222112212221112122121212211111221111111111111111111111111111111", "positions_angstrom": [[0.085, 1.847, 6.561], [1.052, 8.145, 9.541], [5.733, 1.923, 9.223], [1.218, 2.787, 11.514], [9.48, 2.924, 5.929], [9.494, 8.159, 6.5], [8.336, 3.964, 6.556], [0.73, 9.26, 12.309], [6.788, 7.422, 6.271], [2.815, 2.617, 11.285], [6.78, 1.78, 10.614], [3.358, 0.054, 12.593], [6.843, 3.628, 5.982], [3.139, 7.014, 11.99], [4.462, 7.832, 11.597], [1.937, 5.727, 13.984], [5.702, 7.045, 12.247], [9.814, 10.085, 12.341], [8.656, 5.58, 6.452], [7.725, 8.602, 12.72], [0.212, 9.227, 6.852], [0.28, 4.112, 11.35], [4.4, 2.756, 8.828], [8.207, 3.648, 14.446], [8.275, 7.118, 6.932], [8.822, 7.462, 9.939], [1.348, 9.08, 10.824], [4.267, 8.167, 5.489], [3.259, 9.254, 6.24], [3.869, 7.798, 8.608], [1.657, 8.867, 6.128], [5.261, 3.991, 6.243], [6.768, 4.546, 16.33], [8.054, 6.584, 11.041], [0.685, 7.704, 12.858], [4.216, 2.88, 5.618], [3.167, 1.038, 11.315], [6.685, 3.691, 14.953], [7.299, 7.072, 12.396], [3.429, 3.324, 9.991], [1.594, 2.156, 6.012], [10.28, 0.24, 6.365], [2.362, 7.375, 9.036], [4.689, 7.942, 9.996], [1.863, 10.112, 13.109], [8.092, 7.309, 8.553], [6.194, 2.68, 11.754], [3.438, 3.347, 12.591], [5.5, 4.342, 14.052], [3.715, 9.208, 7.81], [8.956, 4.945, 13.809], [8.324, 1.857, 9.933], [5.203, 6.975, 6.168], [7.803, 6.012, 13.486], [8.313, 3.641, 8.137], [6.025, 2.21, 15.09], [8.306, 9.734, 11.694], [0.012, 2.103, 8.162], [10.386, 7.06, 9.833], [4.516, 6.73, 7.608], [3.172, 1.799, 6.289], [5.078, 5.465, 5.543], [3.427, 1.845, 7.9], [1.234, 5.416, 11.447], [10.015, 3.894, 9.978], [3.462, 0.288, 5.732], [4.916, 3.97, 7.855], [7.152, 0.302, 11.395], [8.718, 9.026, 10.302], [9.313, 2.744, 9.03], [1.749, 6.474, 12.546], [0.502, 9.185, 8.47], [8.658, 0.835, 19.894], [4.366, 4.267, 23.698], [1.89, 2.512, 25.456], [4.699, 6.017, 25.51], [9.949, 2.51, 25.51], [1.89, 6.014, 25.456], [0.433, 2.391, 21.25], [9.46, 5.967, 20.181], [3.256, 9.514, 23.983], [7.139, 9.516, 25.454], [5.844, 7.763, 25.084], [0.592, 4.259, 25.085], [4.366, 0.765, 23.699], [1.839, 7.765, 23.497], [0.592, 7.76, 25.084], [10.473, 7.268, 16.826], [1.673, 0.749, 16.06], [0.595, 0.76, 25.086], [8.507, 9.513, 23.982], [8.206, 5.949, 21.857], [2.972, 6.09, 21.541], [9.619, 0.761, 23.698], [4.524, 2.263, 19.533], [7.089, 7.76, 23.497], [0.332, 4.424, 19.736], [1.89, 9.512, 25.456], [7.511, 7.728, 15.893], [7.14, 6.016, 25.457], [1.457, 4.765, 16.652], [3.004, 9.563, 21.948], [6.889, 4.089, 21.51], [3.563, 4.142, 19.966], [3.298, 3.114, 15.285], [1.489, 7.781, 21.409], [1.753, 4.29, 21.291], [3.255, 6.016, 23.983], [5.842, 0.763, 25.085], [4.698, 9.513, 25.509], [7.137, 2.512, 25.454], [4.246, 9.559, 20.297], [9.424, 9.39, 19.868], [9.95, 6.011, 25.507], [1.839, 4.263, 23.5], [3.162, 9.624, 17.777], [8.506, 2.51, 23.984], [8.506, 6.011, 23.982], [4.696, 2.517, 25.511], [5.754, 9.51, 21.673], [5.685, 2.509, 21.278], [0.222, 7.548, 19.606], [9.616, 4.259, 23.699], [8.169, 2.459, 21.927], [3.256, 2.516, 23.982], [7.089, 0.762, 23.498], [0.458, 9.658, 21.242], [5.841, 4.264, 25.086], [9.773, 2.594, 19.6], [7.086, 4.265, 23.5], [5.615, 0.504, 19.655], [1.839, 0.766, 23.498], [9.617, 7.762, 23.695], [6.75, 7.693, 21.403], [8.263, 9.548, 21.755], [2.615, 8.351, 19.9], [7.042, 0.743, 21.309], [0.767, 1.834, 18.521], [4.368, 7.765, 23.696], [9.949, 9.511, 25.509], [1.69, 0.843, 21.482], [0.439, 6.014, 21.668], [1.779, 8.097, 18.082], [8.198, 7.722, 20.038], [6.156, 3.056, 18.622], [2.313, 7.369, 16.176], [9.774, 4.256, 12.606], [5.136, 7.726, 19.977], [5.681, 5.773, 21.362], [9.932, 5.633, 14.884], [1.138, 6.08, 15.644], [2.988, 0.759, 19.955], [4.084, 0.909, 13.768], [7.461, 4.274, 18.0], [10.247, 1.606, 14.384], [8.44, 5.783, 18.213], [3.526, 1.849, 17.77], [4.399, 2.777, 14.053], [8.977, 8.411, 16.489], [8.752, 3.087, 17.697], [2.059, 0.72, 17.723], [0.689, 9.798, 18.361], [9.481, 9.561, 15.299], [2.872, 2.564, 21.907], [5.584, 10.144, 16.249], [4.299, 9.308, 12.234], [3.138, 6.414, 18.591], [4.369, 5.9, 19.758], [5.718, 5.435, 18.734], [8.207, 4.12, 19.97], [8.521, 9.345, 17.955]]}, "structure_after_r2SCAN": {"cell_angstrom": [10.5, 10.5, 31.0], "elements": "Si Si O O O O Si Si O Si Si Si O O Si O O O O O Si Si Si O Si Si O O Si Si O Si O O O O O Si Si O O O O O O O O O O O Si O Si O O O Si O O O Si O O O O O O O O Si Si O O O O O O O O Hf Hf O Hf Hf O O Hf O O Hf Hf O O O Hf O O O O O O O Hf O O Hf Hf Hf Hf O O Hf Hf O O O Hf Hf O O O O O O Hf O O Hf Hf O O O O Hf O O Hf O O O Hf O Hf O O O O O O O W O O W Rb O O W W O W O O O Rb O O W O O O", "tags": "010100010111011111010101011000001110111100011011101101011010000110011010122222112222222112211212121211111112222112212221112122121212211111221111111111111111111111111111111", "positions_angstrom": [[0.085, 1.847, 6.561], [1.053, 8.147, 9.544], [5.733, 1.923, 9.223], [1.318, 2.802, 11.61], [9.48, 2.924, 5.929], [9.494, 8.159, 6.5], [8.336, 3.964, 6.556], [0.79, 9.273, 12.337], [6.788, 7.422, 6.271], [2.906, 2.608, 11.352], [6.767, 1.703, 10.623], [3.447, -0.02, 12.529], [6.843, 3.628, 5.982], [3.163, 6.8, 11.845], [4.479, 7.673, 11.543], [2.134, 5.759, 14.024], [5.729, 6.923, 12.226], [9.829, 10.022, 12.426], [8.656, 5.58, 6.452], [7.733, 8.496, 12.731], [0.212, 9.227, 6.852], [0.248, 4.021, 11.457], [4.4, 2.756, 8.828], [8.538, 3.703, 14.898], [8.275, 7.118, 6.932], [8.845, 7.421, 9.937], [1.339, 9.089, 10.827], [4.267, 8.167, 5.489], [3.259, 9.254, 6.24], [3.869, 7.798, 8.608], [1.657, 8.867, 6.128], [5.261, 3.991, 6.243], [6.982, 3.286, 16.874], [8.093, 6.512, 11.026], [0.84, 7.743, 12.914], [4.216, 2.88, 5.618], [3.232, 1.018, 11.296], [7.059, 3.176, 15.268], [7.334, 6.949, 12.394], [3.476, 3.316, 10.028], [1.594, 2.156, 6.012], [10.28, 0.24, 6.365], [2.362, 7.375, 9.036], [4.744, 7.876, 9.959], [1.928, 10.162, 13.105], [8.092, 7.309, 8.553], [6.126, 2.506, 11.85], [3.649, 3.274, 12.631], [5.974, 4.05, 14.412], [3.715, 9.208, 7.81], [9.03, 4.88, 13.897], [8.286, 1.895, 9.956], [5.203, 6.975, 6.168], [7.827, 5.852, 13.457], [8.313, 3.641, 8.137], [6.578, 1.73, 14.781], [8.333, 9.661, 11.746], [0.012, 2.103, 8.162], [10.409, 7.033, 9.81], [4.516, 6.73, 7.608], [3.172, 1.799, 6.289], [5.078, 5.465, 5.543], [3.427, 1.845, 7.9], [1.053, 5.407, 11.618], [10.04, 3.815, 10.042], [3.462, 0.288, 5.732], [4.916, 3.97, 7.855], [7.192, 0.244, 11.397], [8.757, 8.974, 10.35], [9.313, 2.744, 9.03], [1.792, 6.445, 12.586], [0.502, 9.185, 8.47], [8.835, 0.043, 20.38], [4.61, 3.539, 24.079], [2.134, 1.784, 25.837], [4.943, 5.289, 25.891], [10.192, 1.782, 25.891], [2.134, 5.286, 25.838], [0.648, 1.844, 22.142], [9.739, 5.275, 20.599], [3.5, 8.786, 24.364], [7.382, 8.787, 25.835], [6.088, 7.035, 25.465], [0.836, 3.531, 25.466], [4.61, 0.037, 24.08], [2.082, 7.036, 23.878], [0.835, 7.032, 25.465], [10.621, 6.848, 16.989], [1.463, 0.617, 16.971], [0.838, 0.032, 25.467], [8.751, 8.785, 24.364], [8.428, 5.305, 22.269], [3.192, 5.45, 22.018], [9.862, 0.033, 24.079], [4.546, 1.575, 20.462], [7.333, 7.032, 23.878], [0.58, 3.632, 20.236], [2.134, 8.784, 25.837], [7.747, 7.426, 15.998], [7.384, 5.288, 25.838], [1.301, 4.183, 16.244], [3.205, 8.771, 22.353], [7.006, 3.324, 21.861], [3.805, 3.571, 20.418], [3.886, 2.628, 15.156], [1.791, 7.079, 21.781], [1.98, 3.656, 21.716], [3.499, 5.288, 24.364], [6.085, 0.035, 25.466], [4.942, 8.785, 25.891], [7.38, 1.784, 25.836], [4.532, 8.802, 20.795], [9.678, 8.682, 20.174], [10.193, 5.283, 25.889], [2.082, 3.535, 23.881], [3.18, 9.121, 18.014], [8.749, 1.782, 24.365], [8.75, 5.283, 24.364], [4.94, 1.788, 25.892], [5.998, 8.713, 22.152], [5.881, 1.675, 22.093], [0.524, 6.794, 19.938], [9.86, 3.531, 24.08], [8.478, 1.732, 22.214], [3.5, 1.787, 24.364], [7.332, 0.034, 23.88], [0.672, 8.917, 21.637], [6.085, 3.536, 25.467], [9.855, 1.878, 20.598], [7.33, 3.537, 23.881], [5.793, -0.138, 20.227], [2.083, 0.037, 23.879], [9.861, 7.034, 24.077], [7.069, 6.932, 21.784], [8.476, 8.736, 22.166], [2.89, 7.694, 20.216], [7.23, -0.061, 21.75], [1.075, 0.846, 19.902], [4.611, 7.037, 24.077], [10.192, 8.783, 25.89], [1.776, 0.146, 21.813], [0.658, 5.345, 22.076], [1.962, 7.461, 18.439], [8.477, 6.986, 20.358], [6.421, 2.577, 19.792], [2.533, 6.721, 16.562], [9.692, 4.019, 12.692], [5.424, 7.012, 20.315], [5.939, 5.01, 21.58], [10.098, 5.813, 14.677], [1.247, 5.792, 15.666], [3.269, -0.1, 20.464], [4.42, 0.694, 13.588], [7.701, 3.386, 18.578], [10.616, 1.493, 14.781], [8.662, 4.89, 18.562], [3.601, 1.356, 18.545], [4.917, 2.563, 13.801], [9.171, 8.073, 16.723], [8.94, 2.144, 18.453], [2.202, 0.171, 18.457], [0.779, 9.087, 18.789], [9.664, 9.407, 15.728], [3.216, 1.806, 22.1], [5.595, 9.799, 15.957], [4.21, 9.129, 12.16], [3.266, 5.717, 18.929], [4.626, 5.253, 19.972], [5.834, 4.816, 18.813], [8.548, 3.532, 20.527], [8.649, 8.695, 18.324]]}, "run_times": ["melt and quench of 2 cells with the learned potential PET-MAD, 64 runs (171 atoms): 2,789 to 5,677 s each on 4 vCPUs (AMD EPYC, Intel Xeon).", "r²SCAN relaxation, 128 runs (171 atoms): 146 to 1,477 s each on 16 vCPUs (AMD EPYC, Intel Xeon).", "HSE06 single point, 4 runs (171 atoms): 483 to 1,180 s each on 16 vCPUs (AMD EPYC, Intel Xeon)."]}